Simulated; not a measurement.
{"formula": "La3ScIn2", "space_group": "Cmmm", "property": "plasma frequency and Fermi velocity", "method": {"name": "r²SCAN", "program": "The DFT code and BoltzTraP2 26.3.1", "known_error": "In our tests on 28 metals, its plasma frequencies missed the measured ones by 13% in the median and were mostly too high, most of all in the magnets Fe and FeSn, at 1.7 and 2.6 times the measured."}, "notes": ["BoltzTraP2 interpolated the bands from 672 irreducible k-points. The sums over the Fermi surface are at 300 K, without spin–orbit coupling. The plasma frequency is Drude's, unscreened. All electrons are taken to have one mean free path λ, which isn't calculated. Correlations that make electrons heavier are left out.", "These are the figures of the magnetic order that is given, and can change much with that order."], "caution": "The crystal's structure or ground state is in some doubt; see the notes after the results.", "structure": {"cell": {"a": 5.04, "b": 15.984, "c": 4.58}, "sites": [["La", "2a", 0, 0, 0], ["La", "4i", 0, 0.3199, 0], ["Sc", "2c", 0.5, 0, 0.5], ["In", "4j", 0, 0.1462, 0.5]], "relaxed_in": "r²SCAN", "starting_structure": "a calculated one from the Alexandria database"}, "values": {"plasma_frequency_eV": 2.31, "rms_fermi_velocity_1e5_m_per_s": 2.65, "resistivity_times_mean_free_path_1e-16_ohm_m2": 26.6, "lowest_plasma_frequency_eV": 2.28, "highest_plasma_frequency_eV": 2.36, "resistivity_times_mean_free_path_along_best_axis_1e-16_ohm_m2": 25.4, "resistivity_times_mean_free_path_along_worst_axis_1e-16_ohm_m2": 27.6}, "ground_state": {"method": "r²SCAN", "program": "dft", "energy_above_hull_meV_per_atom": 71, "magnetic_order": "antiferromagnetic"}, "notes_on_the_results": {"notes": ["The plasma frequency is 2.36 eV along a, 2.30 along c and 2.28 along b, with a root mean square of 2.31. On their own k-mesh, these sums have 0.90 states per eV and atom at the Fermi level.", "The resistivity times λ is 25.4 × 10⁻¹⁶ Ω m² along a, 26.9 along b and 27.6 along c, with a harmonic mean of 26.6.", "The remaining notes are on the crystal's structure and ground state.", "DFT often gives a metal weak moments that the real one lacks, so this one's may not be real."]}, "run_times": {"this_property": ["r²SCAN single point with band energies, 7 runs (12 atoms, 240 k-points, spin-polarised): from 35 s (bands at 50 k-points) to 2.1 min (bands at 320 k-points) on 16 vCPUs, summing to 9.2 min.", "BoltzTraP2, band interpolation and Boltzmann transport, 4 runs (12 atoms, 20 bands): from 5 s (50 irreducible k-points) to 9 s (672 irreducible k-points) on 4 vCPUs (AMD EPYC), summing to 24 s.", "Together these used 2.5 vCPU-hours."]}}